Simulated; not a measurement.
{"formula": "K4LaY3Te8", "space_group": "R-3m", "property": "Bader charges", "method": {"name": "r²SCAN+rVV10, with Bader's analysis of the density", "program": "our DFT code", "known_error": "In our tests on over 100 crystals, our DFT code's and VASP's mean charges of an element differed by 0.01 e in the median, and by about 0.3 e at most, in perchlorates, where our DFT code's match a calculation with all the electrons."}, "notes": ["A Bader charge is not an oxidation state: in a salt it's usually smaller, and in an alloy it also counts how the atoms share the space.", "Our own script averages the atoms' charges, and gives any maximum of the density on a bond between two like atoms of a non-metal or metalloid to those atoms.", "The values leave out spin–orbit coupling.", "The remaining notes are on the crystal's structure and ground state.", "The gap in r²SCAN+rVV10 is typically 20 to 30% too narrow, by our tests.", "With spin–orbit coupling a gap in r²SCAN+rVV10 is usually too narrow, so it needn't be nearer the real one than the gap without."], "values": {"mean_charges_e": {"K": 0.79, "La": 1.75, "Y": 1.89, "Te": -1.32}, "mean_basin_volumes_Å3": {"K": 22.3, "La": 23.2, "Y": 16.8, "Te": 51.3}}, "structure": {"cell": {"a": 9.041, "c": 24.298}, "sites": [["K", "3a", 0, 0, 0], ["K", "9e", 0.5, 0, 0], ["La", "3b", 0, 0, 0.5], ["Y", "9d", 0.5, 0, 0.5], ["Te", "6c", 0, 0, 0.2369], ["Te", "18h", 0.1617, 0.8383, 0.095]], "relaxed_in": "r²SCAN+rVV10", "starting_structure": "a calculated one from the Alexandria database"}, "ground_state": {"method": "r²SCAN+rVV10", "program": "our DFT code", "energy_above_hull_meV_per_atom": 6, "magnetic_order": "none"}, "run_times": {"this_property": ["Our DFT code, r²SCAN+rVV10 single point with Bader charges (16 atoms, 4×4×4 k-mesh): 60 s on 4 vCPUs (Intel Xeon)."]}}